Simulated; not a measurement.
{"formula": "Cu2IrGa", "space_group": "P4/mmm", "property": "plasma frequency and Fermi velocity", "method": {"name": "r²SCAN", "program": "The DFT code and BoltzTraP2 26.3.1", "known_error": "In our tests on 28 metals, its plasma frequencies missed the measured ones by 13% in the median and were mostly too high, most of all in the magnets Fe and FeSn, at 1.7 and 2.6 times the measured."}, "notes": ["BoltzTraP2 interpolated the bands from 2275 irreducible k-points. The sums over the Fermi surface are at 300 K, without spin–orbit coupling. The plasma frequency is Drude's, unscreened. All electrons are taken to have one mean free path λ, which isn't calculated. Correlations that make electrons heavier are left out."], "structure": {"cell": {"a": 3.635, "c": 3.875}, "sites": [["Cu", "2e", 0, 0.5, 0.5], ["Ir", "1a", 0, 0, 0], ["Ga", "1c", 0.5, 0.5, 0]], "relaxed_in": "r²SCAN", "starting_structure": "a calculated one from the Alexandria database"}, "values": {"plasma_frequency_eV": 5.59, "rms_fermi_velocity_1e5_m_per_s": 8.07, "resistivity_times_mean_free_path_1e-16_ohm_m2": 13.1, "lowest_plasma_frequency_eV": 3.48, "highest_plasma_frequency_eV": 6.39, "resistivity_times_mean_free_path_along_best_axis_1e-16_ohm_m2": 10.3, "resistivity_times_mean_free_path_along_worst_axis_1e-16_ohm_m2": 30.0}, "ground_state": {"method": "r²SCAN", "program": "dft", "energy_above_hull_meV_per_atom": 15, "magnetic_order": "none"}, "notes_on_the_results": {"notes": ["The plasma frequency is 6.39 eV in the ab plane and 3.48 along c, with a root mean square of 5.59. On their own k-mesh, these sums have 0.24 states per eV and atom at the Fermi level.", "The resistivity times λ is 10.3 × 10⁻¹⁶ Ω m² in the ab plane and 30.0 along c, with a harmonic mean of 13.1."]}, "run_times": {"this_property": ["r²SCAN single point with band energies, 6 runs (4 atoms, 810 k-points): from 8 s (bands at 135 k-points) to 17 s (bands at 855 k-points) on 4 vCPUs (AMD EPYC), summing to 74 s.", "r²SCAN single point with band energies, 2 runs (4 atoms, 810 k-points): 8 s (bands at 1,137 k-points) and 9 s (bands at 1,138 k-points) on 16 vCPUs (AMD EPYC).", "BoltzTraP2, band interpolation and Boltzmann transport, 4 runs (4 atoms, 4 bands): from 7 s (360 irreducible k-points) to 64 s (2,275 irreducible k-points) on 4 vCPUs (AMD EPYC), summing to 93 s.", "Together these used 16 vCPU-minutes."]}}